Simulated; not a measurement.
{"formula": "RbPuIrO6", "space_group": "C2/m", "property": "orbital make-up of the electronic states", "method": {"name": "r²SCAN+U (U = 1 eV on Pu), with Löwdin's projections of the states", "program": "dft", "known_error": "We haven't tested it with a U on an f shell, and without a U another choice of orbitals often changes a share by 10 to 60% of itself, and typically moves a centre by 0.1 eV, or by 0.3 for an early metal's d and 0.7 for a metal's p."}, "notes": ["The DFT code projects the states on free atoms' orbitals, made orthogonal by Löwdin's method, and our own script averages over energy, so counts and shares are approximate.", "A shell's centre is the mean energy of the middle 80% of its filled states, over all its element's atoms, and its marks are the means around their 10% and 90% points. Its count includes its share of the bonds, so a formally empty shell has one too.", "What a shell has below the lowest energy that is counted, as in the 2s bands of N, O and F, is left out, so its count can be short.", "Energies are from the Fermi level, and states are counted down to −12 eV, or −17 for Rb 4p. A shell may have gaps between its marks, so its centre is a mean and needn't be a level. Weight in a distant band can pull a mark far out, and the centre too.", "The U lowers the filled states of the shell that it acts on and raises the empty ones, so these figures depend on its size.", "In reality the 5f states of Pu are much changed by spin–orbit coupling and by correlation, which are left out, so their figures are only a rough guide.", "Densities of states are of both spins, and are converged to about 5%, except beside narrow peaks and in dips. Those at the Fermi level are averaged over about 0.1 eV, so beside a steep edge they take in its tail.", "The empty d shell of Rb isn't projected on, though those of Ca, Sr and Ba are. So the other atoms' figures take in part of that weight, and can read up to about a fifth higher than they would beside one of those three.", "The rest of the states lies in shells that aren't named, such as most elements' outer s, or in no orbital, as between the atoms. Most metals' empty p shells aren't projected on, so their neighbours' counts and shares take in part of that weight.", "The d shell of Pu is wide enough to take in part of the neighbours' states, so its weight in the filled states and at the Fermi level can be too high.", "These states are calculated without spin–orbit coupling, which would split Ir 5d and Rb 4p.", "The remaining notes are on the crystal's structure and ground state.", "The magnetic orders were compared without spin–orbit coupling, which is strong on Ir, and can change which is lowest.", "r²SCAN+U can choose the wrong magnetic order, or give one to a crystal that really has none."], "caution": "The crystal's structure or ground state is in some doubt; see the notes after the results.", "structure": {"cell": {"a": 13.005, "b": 7.286, "c": 7.779, "beta": 125.46}, "sites": [["Rb", "4i", 0.4095, 0, 0.6694], ["Pu", "2a", 0, 0, 0], ["Pu", "2c", 0, 0, 0.5], ["Ir", "4e", 0.25, 0.25, 0], ["O", "4i", 0.079, 0, 0.356], ["O", "4i", 0.3006, 0, 0.0353], ["O", "8j", 0.1231, 0.2047, 0.0555], ["O", "8j", 0.1268, 0.2173, 0.7084]], "relaxed_in": "r²SCAN+U (U = 1 eV on Pu)", "starting_structure": "a calculated one from the Alexandria database"}, "values": {"filled_shells": {"Rb 4p": {"electrons_per_atom": 6.0, "centre_eV": -10.28, "lower_mark_eV": -10.3, "upper_mark_eV": -10.2}, "Pu 6d": {"electrons_per_atom": 1.5, "centre_eV": -4.17, "lower_mark_eV": -6.6, "upper_mark_eV": -2.1}, "Pu 5f": {"electrons_per_atom": 4.8, "centre_eV": -1.99, "lower_mark_eV": -4.0, "upper_mark_eV": -0.7}, "Ir 5d": {"electrons_per_atom": 6.1, "centre_eV": -4.9, "lower_mark_eV": -7.3, "upper_mark_eV": -0.6}, "O 2p": {"electrons_per_atom": 4.7, "centre_eV": -3.43, "lower_mark_eV": -6.4, "upper_mark_eV": -1.3}}, "states_at_the_fermi_level_per_eV_per_atom": 0.12, "mean_states_per_eV_per_atom_in_ranges_from_the_fermi_level": {"−1.5 to 0 eV": 0.51, "−0.3 to 0 eV": 0.18, "0 to 0.3 eV": 0.12, "0 to 1.5 eV": 0.28}, "shares_at_the_fermi_level_percent": {"O 2p": 47, "Ir 5d": 35, "Pu 5f": 14, "Pu 6d": 1, "the rest": 3}, "states_at_the_fermi_level_per_eV_per_atom_of_its_element": {"Pu 6d": 0.012, "Pu 5f": 0.15, "Ir 5d": 0.38, "O 2p": 0.084}}, "ground_state": {"method": "r²SCAN+U", "program": "dft", "energy_above_hull_meV_per_atom": 78, "magnetic_order": "ferrimagnetic"}, "notes_on_the_results": {"notes": ["Within 1.5 eV of the Fermi level the density of states, per eV and atom and averaged over about 0.1 eV, is highest (0.86) at −0.55 eV. It stays above half of that from −1.18 to −0.38 eV. Within 1.5 eV of the Fermi level it is lowest (0.12) at +0.05 eV.", "The remaining notes are on the crystal's structure and ground state.", "The crystal's relaxation began in space group Imma with 18 atoms in the primitive cell, and didn't keep that symmetry.", "The ground state's moments on plutonium are the spins alone, without the orbital moments that spin–orbit coupling brings. The real moments on plutonium, and their order, may be quite different, or they may vanish.", "The electrons with a U may settle in several states, and this is the lowest that a search found in this cell. An order of f orbitals can distort a crystal far more here than it really does.", "The crystal comes out as a metal with its U, which suits insulators: a U favours moments, and an order of charges or orbitals that would open a gap can be missed."]}, "run_times": {"this_property": ["r²SCAN+U single point with density of states (18 atoms, 6×6×6 k-mesh, 11×11×11 k-mesh for the density of states, spin-polarised): 7.5 min on 16 vCPUs (Intel Xeon)."]}}